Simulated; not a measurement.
{"title": "Electromigration barriers: the Hf adatom on Al3Hf(001)", "crystal": {"formula": "Al3Hf", "structure": "D022", "space group": "I4/mmm (139)", "r²SCAN conventional cell's edges in Å, and its angles": [3.922, 3.922, 8.856, 90.0, 90.0, 90.0]}, "face": "A bare cut whose top atoms have shifted to the lowest form that was found within its own cell, 0.03 J/m² under the relaxed ideal cut in r²SCAN. The learned potentials PET-MAD and PET-OMat proposed such forms, and DFT relaxed their lowest few. Such a form can have a whole layer shifted, or two atoms exchanged. There was no search for a wider reconstruction or for segregation. It has Al outermost. The face was chosen before that search, among relaxed ideal cuts. Of this plane's 2 cuts this was the lowest in r²SCAN, at the exact composition. Those cuts are all between whole layers. A face with only part of its top layer wasn't among them, and can be lower.", "method": "Plane-wave PAW DFT, in a periodic slab of 80 atoms, 8.5 Å thick, with its lowest layers held, about 15 Å of vacuum and a dipole correction, at the perfect crystal's lattice at 0 K, with no spin–orbit coupling or zero-point energy. The learned potential PET-MAD proposed the starting structures, and gives none of the values. Structures and vibrations are r²SCAN's, without spin, with 0.25 eV of Gaussian smearing and k-points about 0.20 Å⁻¹ apart. Energies are single points on an interpolated mesh that is twice as fine, extrapolated from 0.15 eV of smearing to none, each with a search for lower electronic and magnetic states at 0.28 Å⁻¹. PBEsol and RPBE take those structures, scaled to their own volumes of the crystal. The smooth cutoff's middle is 360 eV in r²SCAN and 360 eV in the others. The vibrations of form 2 and the saddle of hop 2 were run separately, in 6 minutes on an H100, and aren't among its listed runs.", "lab_check": "This method missed its lab check. The main method differed from 11 measured barriers of a metal's own adatom, on faces of Al, Cu, Ir, Rh and W, by 22% on average (9 too high), and gave no value for 1 more. Our limit for passing is 20%. Vacancies, formation energies and compounds' faces are unchecked.", "our_tests": "In r²SCAN, on pure metals, larger slabs moved 47 defects' easiest barriers on average by 5% of their mean size (0.29 eV at most, and 8 by over 10%), their formation energies by 10% (0.22 eV, and 22), and 39 activation energies by 4% (0.28 eV, and 7). Denser k-points moved barriers and activation energies by under 1% on average, and δD's prefactor by up to twofold. Compounds' faces weren't tested so. A search can miss a lower form or route. ", "about": "As this defect travels it carries 1 Hf atom with it. A migration barrier is the highest saddle of the lowest route found on which the defect advances without end, over the lowest form that has the same atoms, which needn't lie on that route. How much it carries depends on its number too, so the activation energy adds its formation energy, with atoms taken from or given to the bulk. That is an effective energy at 300 °C, with the chemical potentials that the bulk's single defects set at the exact composition. δD is its number per area in equilibrium, with its vibrations' entropy, times its diffusion coefficient and an atom's volume, on a terrace with no steps or thermal expansion. Neither δD nor the activation energy is given where it forms for under 0.15 eV in this slab, since a face with so cheap a defect wouldn't stay in this form. Rates are from classical harmonic transition-state theory, with the forms in equilibrium with each other, and are poor for barriers under about 0.15 eV. All methods use r²SCAN's vibrations of all the free atoms, in which any mode under 0.9 THz counts as that, but for a saddle's unstable one. Diffusion is that of a walk on the listed hops. A hop with no prefactor of its own takes that of r²SCAN's limiting one, and a form with no vibrations of its own takes the entropy of r²SCAN's lowest. The walk's count of parallel paths can be threefold off. The temperatures stand for a working chip, an accelerated test and the hottest step in making its wiring, at zero pressure. The current's force isn't calculated here. Lengths are in Å, volumes in Å³, charges in e and moments in μB. Bader charges are rough, and are left out where the program found their basins unstable. In r²SCAN the Hf adatom on (001) rests at 0 K as Hf on Al's site and Al adatom, which is 1.36 eV lower, and its barrier counts from there.", "search": {"about": "The potential tried the extra atom's hops, alone and in exchange with a neighbour. The defect could have at most two further misplaced atoms or empty sites, within about 5 Å, and no deeper than 1.6 Å. That width left out its displaced neighbours. It sought no saddle over 7 eV. r²SCAN screened the likely hops by single points, and refined the lowest routes by climbing-image elastic bands.", "on the potential": {"forms": 4, "elastic bands": 35}, "in r²SCAN": {"single points": 12, "relaxations": 4, "elastic bands": 4}}, "supercell": [[7.844, -7.844, 0.0], [7.844, 7.844, 0.0], [0.0, 0.0, 24.0]], "top layers of the clean face, in r²SCAN": {"Al": {"mean Bader charge": -0.07}}, "forms, with energies over each method's lowest": [{"form": 1, "energy, eV": {"r²SCAN": 0.0, "PBEsol": 0.03, "RPBE": 0.04}, "in r²SCAN": {"parts": [{"part": "Hf on Al's site", "site's depth under the top": 0.0, "neighbours": {"Al": "1 at 2.79, 2 at 2.81, 2 at 2.92, 1 at 2.96, 1 at 3.07", "Hf": "2 at 3.17"}, "Bader charge": 0.86}, {"part": "Al adatom", "height over the top": 1.86, "straight beneath": "Al, 3.7 down", "neighbours": {"Al": "1 at 2.60, 2 at 2.64", "Hf": "1 at 2.79"}, "Bader charge": 0.11}], "the parts' distances from each other, from an antisite's lattice site": [2.81], "structure": {"elements, in order": "Al24Hf8Al40Hf9", "positions": [[7.844, -5.883, 6.5], [1.961, 0.0, 6.5], [0.0, 0.0, 8.714], [3.922, -1.961, 6.5], [5.883, -3.922, 6.5], [3.922, -3.922, 8.714], [3.922, 1.961, 6.5], [5.883, 0.0, 6.5], [3.922, 0.0, 8.714], [11.7659, -1.961, 6.5], [5.883, 3.922, 6.5], [3.922, 3.922, 8.714], [7.844, -1.961, 6.5], [9.805, -3.922, 6.5], [7.844, -3.922, 8.714], [7.844, 1.961, 6.5], [9.805, 0.0, 6.5], [7.844, 0.0, 8.714], [7.844, 5.883, 6.5], [9.805, 3.922, 6.5], [7.844, 3.922, 8.714], [11.7659, 1.961, 6.5], [13.7269, 0.0, 6.5], [11.7659, 0.0, 8.714], [1.961, 1.961, 8.714], [5.883, -1.961, 8.714], [5.883, 1.961, 8.714], [5.883, 5.883, 8.714], [9.805, -1.961, 8.714], [9.805, 1.961, 8.714], [1.961, -1.961, 8.714], [5.883, -5.883, 8.714], [1.946, 0.0036, 10.799], [7.844, -5.8911, 10.7949], [7.844, -3.9262, 12.9258], [1.9195, 0.0117, 15.0526], [5.8884, -3.9197, 10.7846], [3.91, -1.9638, 10.7795], [3.9029, -0.0046, 12.9052], [3.8786, -1.8913, 14.9527], [5.7214, -3.8357, 15.0291], [5.8725, -0.0002, 10.7774], [3.9101, 1.966, 10.7857], [3.9347, 3.9322, 12.8977], [3.906, 1.9095, 14.9888], [5.9279, -0.0298, 14.9888], [5.8923, 3.9167, 10.7824], [11.7779, -1.9638, 10.7795], [11.785, -0.0045, 12.9052], [11.8093, -1.8913, 14.9527], [5.8122, 3.8872, 14.9729], [9.7995, -3.9197, 10.7846], [7.8439, -1.9526, 10.7804], [7.8439, -0.0135, 12.9094], [7.8438, -2.1258, 15.0146], [9.9662, -3.8355, 15.0291], [9.8153, -0.0002, 10.7774], [7.8439, 1.9513, 10.7795], [7.844, 3.9029, 12.9272], [7.8439, 1.9975, 14.991], [9.7598, -0.0298, 14.9888], [9.7956, 3.9166, 10.7824], [7.844, 5.8897, 10.7932], [0.0, 0.0289, 13.1595], [7.844, 5.7447, 15.1441], [9.8758, 3.8873, 14.9728], [13.7419, 0.0036, 10.799], [11.7778, 1.966, 10.7857], [3.9092, -3.9118, 12.8976], [11.7818, 1.9095, 14.9888], [13.7685, 0.0116, 15.0527], [7.844, -7.9879, 16.8526], [1.9638, 1.9696, 12.8463], [5.8671, -1.948, 12.8183], [5.8785, 1.9414, 12.8305], [5.9039, 5.881, 12.8438], [9.8207, -1.9479, 12.8183], [9.8094, 1.9414, 12.8305], [1.9401, -1.963, 12.8438], [5.8802, -5.8743, 12.8463], [7.844, -5.6466, 15.3289]]}}}, {"form": 2, "energy, eV": {"r²SCAN": 0.0, "PBEsol": 0.0, "RPBE": 0.0}, "in r²SCAN": {"parts": [{"part": "Hf on Al's site", "site's depth under the top": 0.0}, {"part": "Al adatom", "height over the top": 1.75, "straight beneath": "Hf, 3.9 down", "neighbours": {"Al": "1 at 2.52, 2 at 2.64", "Hf": "1 at 2.82"}}], "the parts' distances from each other, from an antisite's lattice site": [2.83], "its vibrations' entropy over form 1's, in k": -0.4, "its share of these defects at 300 °C": 0.38}}, {"form": 3, "energy, eV": {"r²SCAN": 1.36, "PBEsol": 1.26, "RPBE": 1.17}, "in r²SCAN": {"parts": [{"part": "Hf adatom", "height over the top": 1.86, "straight beneath": "Hf, 4.0 down", "neighbours": {"Al": "4 at 2.70"}}]}}], "hops, with energies likewise": [{"hop": 1, "from form": 2, "to form": 1, "moves": ["Al goes 3.06 Å"], "saddle, eV": {"r²SCAN": 1.24, "PBEsol": 1.13, "RPBE": 1.13}}, {"hop": 2, "from form": 3, "to form": 2, "moves": ["Al goes 2.74 Å, from Al's site to off the sites", "Hf goes 2.31 Å, from off the sites to Al's site"], "saddle, eV": {"r²SCAN": 2.48, "PBEsol": 2.39, "RPBE": 2.18}, "r²SCAN Vineyard prefactor from form 1, THz": 15.0}, {"hop": 3, "from form": 3, "to form": 1, "moves": ["Al goes 2.76 Å, from Al's site to off the sites", "Hf goes 2.5 Å, from off the sites to Al's site"], "saddle, eV": {"r²SCAN": 2.46, "PBEsol": 2.48, "RPBE": 2.22}, "r²SCAN Vineyard prefactor from form 1, THz": 3.2}], "directions": {"in any direction": {"the hops in one period of r²SCAN's route, each in some orientation and sense": [3, 3], "limiting hop": {"r²SCAN": 3, "PBEsol": 2, "RPBE": 2}, "migration barrier, eV": {"r²SCAN": 2.46, "PBEsol": 2.39, "RPBE": 2.18, "spread": "0.28 eV, or 12% of their mean size"}, "each method's limiting saddle over the plain Hf adatom on (001), eV": {"r²SCAN": 1.1, "PBEsol": 1.14, "RPBE": 1.01}, "activation energy, with its formation, eV": {"r²SCAN": 3.19, "PBEsol": 3.43, "RPBE": 2.9, "spread": "0.53 eV, or 17% of their mean size"}, "rates": {"r²SCAN unstable mode, i THz": 0.9, "r²SCAN Vineyard prefactor from form 1, in the fixed cell, THz": 3.2, "prefactor in a method with another limiting hop or lowest form, from r²SCAN's vibrations of those, as used, THz": {"PBEsol": 22.0, "RPBE": 22.0}, "log10 of the passages over one such saddle each way, per second, over the number of defects in the lowest form": {"100 °C": {"r²SCAN": -20.8, "PBEsol": -19.0, "RPBE": -16.1, "spread": 4.7}, "300 °C": {"r²SCAN": -9.2, "PBEsol": -7.7, "RPBE": -5.8, "spread": 3.4}, "400 °C": {"r²SCAN": -5.9, "PBEsol": -4.6, "RPBE": -3.0, "spread": 2.9}}}, "log10 of the defect's own diffusion coefficient at 300 °C, in cm²/s": {"r²SCAN": -24.4, "PBEsol": -23.7, "RPBE": -21.7}, "log10 of δD, in cm³/s": {"100 °C": {"r²SCAN": -53.3, "PBEsol": -56.6, "RPBE": -49.4, "spread": 7.2}, "300 °C": {"r²SCAN": -38.3, "PBEsol": -40.4, "RPBE": -35.7, "spread": 4.7}, "400 °C": {"r²SCAN": -34.1, "PBEsol": -35.9, "RPBE": -31.9, "spread": 4.0}}, "limiting saddle, in r²SCAN": {"moving atoms": [{"element": "Al", "off the straight line": 0.04, "neighbours": {"Al": "1 at 2.59, 1 at 2.64, 1 at 2.69", "Hf": "1 at 2.69"}}, {"element": "Hf", "off the straight line": 0.12, "neighbours": {"Al": "1 at 2.66, 1 at 2.69, 1 at 2.71, 1 at 2.76"}}], "structure": {"elements, in order": "Al24Hf8Al40Hf9", "positions": [[7.844, -5.883, 6.5], [1.961, 0.0, 6.5], [0.0, 0.0, 8.714], [3.922, -1.961, 6.5], [5.883, -3.922, 6.5], [3.922, -3.922, 8.714], [3.922, 1.961, 6.5], [5.883, 0.0, 6.5], [3.922, 0.0, 8.714], [11.7659, -1.961, 6.5], [5.883, 3.922, 6.5], [3.922, 3.922, 8.714], [7.844, -1.961, 6.5], [9.805, -3.922, 6.5], [7.844, -3.922, 8.714], [7.844, 1.961, 6.5], [9.805, 0.0, 6.5], [7.844, 0.0, 8.714], [7.844, 5.883, 6.5], [9.805, 3.922, 6.5], [7.844, 3.922, 8.714], [11.7659, 1.961, 6.5], [13.7269, 0.0, 6.5], [11.7659, 0.0, 8.714], [1.961, 1.961, 8.714], [5.883, -1.961, 8.714], [5.883, 1.961, 8.714], [5.883, 5.883, 8.714], [9.805, -1.961, 8.714], [9.805, 1.961, 8.714], [1.961, -1.961, 8.714], [5.883, -5.883, 8.714], [1.9588, 0.0114, 10.8047], [7.8556, -5.8905, 10.8193], [7.8424, -3.9432, 12.9468], [7.8037, -7.6368, 16.5983], [2.0821, -0.0812, 15.0497], [5.8877, -3.9309, 10.7759], [3.9183, -1.9576, 10.7735], [3.9358, -0.0167, 12.9157], [3.9813, -2.0195, 14.9515], [5.9539, -3.952, 14.975], [5.8835, 0.0059, 10.7751], [3.9181, 1.9645, 10.7977], [3.9258, 3.9382, 12.9244], [4.0032, 1.9494, 15.0761], [5.8981, -0.0479, 14.9537], [5.882, 3.9237, 10.7849], [11.7671, -1.9606, 10.7788], [11.7579, -0.0017, 12.8834], [11.7684, -1.9511, 14.9727], [5.8949, 3.9499, 14.978], [9.8093, -3.934, 10.7976], [7.8456, -1.9704, 10.7714], [7.8363, 0.0025, 12.9084], [7.8063, -1.9649, 14.9945], [9.7901, -3.7881, 14.9504], [9.8001, 0.0045, 10.7725], [7.8379, 1.9635, 10.7805], [7.8429, 3.9265, 12.9054], [7.8442, 1.9625, 14.9825], [9.8173, 0.0076, 14.9739], [9.7987, 3.9228, 10.7773], [7.846, 5.8942, 10.7931], [-0.0026, 0.0221, 13.0931], [7.8351, 5.8418, 15.0564], [9.8131, 3.9227, 14.9675], [13.7341, 0.0033, 10.7874], [11.7631, 1.9611, 10.7728], [3.9284, -3.9109, 12.886], [11.7926, 2.0166, 14.9423], [13.6104, -0.0102, 15.0105], [1.9805, 1.9598, 12.8987], [5.891, -1.9675, 12.7826], [5.8756, 1.9615, 12.8587], [5.8893, 5.8933, 12.8282], [9.7915, -1.949, 12.8172], [9.8064, 1.964, 12.8276], [1.9564, -1.9547, 12.8346], [5.8671, -5.8848, 12.8134], [1.8763, 2.0903, 16.7417]]}}}}, "for reference, copper's adatom on (111), calculated alike": {"migration barrier, eV": {"r²SCAN": 0.05, "PBEsol": 0.05, "RPBE": 0.05}, "activation energy, with its formation, eV": {"r²SCAN": 0.94, "PBEsol": 0.99, "RPBE": 0.75}}, "doubts": ["Some of these results are doubtful; see the notes after them."], "notes_on_the_results": {"doubts": ["The search found other magnetic states, lower by up to 0.03 eV in r²SCAN. Their energies are used, but their structures weren't relaxed again. r²SCAN tends to overstate metals' magnetism."]}, "run_times": ["r²SCAN relaxation of the crystal, and its stresses in each functional, in the DFT code (4 atoms): 100 s on 16 vCPUs (AMD EPYC).", "r²SCAN relaxation of the clean face in the DFT code (10 atoms): 7 s on 16 vCPUs (Intel Xeon 6975P-C).", "r²SCAN relaxation, 3 runs (80 to 81 atoms): 9 to 19 s each on one H100.", "r²SCAN single point, with a search for lower electronic states, in the DFT code (80 atoms): 536 s on 16 vCPUs (AMD EPYC 9755).", "PBEsol single point, with a search for lower electronic states, in the DFT code, 7 runs (80 to 81 atoms): 14 to 20 s each on one H100.", "RPBE single point, with a search for lower electronic states, in the DFT code, 7 runs (80 to 81 atoms): 14 to 21 s each on one H100.", "r²SCAN vibrations in the DFT code (80 atoms): 17 s on one H100.", "search for forms and paths on a learned potential (81 atoms): 286 s on 16 vCPUs (Intel Xeon).", "r²SCAN single points on proposed structures in the DFT code, 2 runs (81 atoms): 17 to 20 s each on one H100.", "r²SCAN relaxation, 2 runs (81 atoms): 77 to 79 s each on 16 vCPUs (Intel Xeon).", "r²SCAN climbing-image elastic band in the DFT code, 4 runs (81 atoms): 25 to 48 s each on one H100.", "r²SCAN single point, with a search for lower electronic states, in the DFT code, 6 runs (81 atoms): 22 to 38 s each on one H100.", "r²SCAN vibrations, for some of the atoms, in the DFT code, 6 runs (81 atoms): 73 to 94 s each on one H100."]}